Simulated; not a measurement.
{"formula": "LuCu5", "space_group": "F-43m", "property": "Bader charges", "method": {"name": "r²SCAN, with Bader's analysis of the density", "program": "our DFT code", "known_error": "In our tests on over 100 crystals, our DFT code's and VASP's mean charges of an element differed by 0.01 e in the median, and by about 0.3 e at most, in perchlorates, where our DFT code's match a calculation with all the electrons."}, "notes": ["Sites are numbered by element in the order of the structure's list, and are given only where an element's atoms differ by 0.05 e or more.", "A Bader charge is not an oxidation state: in a salt it's usually smaller, and in an alloy it also counts how the atoms share the space.", "Our own script averages the atoms' charges, and gives any maximum of the density on a bond between two like atoms of a non-metal or metalloid to those atoms.", "Electrons between the atoms, as in an electride, count as an atom's unless the density has a maximum there."], "values": {"mean_charges_e": {"Lu": 1.61, "Cu": -0.32}, "charges_of_unlike_sites_e": {"Cu1": -0.24, "Cu2": -0.34}, "mean_basin_volumes_Å3": {"Lu": 13.6, "Cu": 13.7}}, "structure": {"cell": {"a": 6.906}, "sites": [["Lu", "4a", 0, 0, 0], ["Cu", "4c", 0.25, 0.25, 0.25], ["Cu", "16e", 0.624, 0.624, 0.624]], "relaxed_in": "r²SCAN", "starting_structure": "a calculated one from the Materials Project"}, "ground_state": {"method": "r²SCAN", "program": "our DFT code", "energy_above_hull_meV_per_atom": 0, "magnetic_order": "none"}, "notes_on_the_results": {"notes": ["The remaining notes are on the crystal's structure and ground state.", "An estimate puts this formula's other structure higher. It rests on a stored DFT result in VASP's r²SCAN, shifted by a fit to the scale of our DFT code's r²SCAN. Only the shift depends on a structure that a learned potential relaxed."]}, "run_times": {"this_property": ["Our DFT code, r²SCAN single point with Bader charges (6 atoms, 10×10×10 k-mesh): 13 s on 4 vCPUs (AMD EPYC)."]}}